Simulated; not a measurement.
{"material": "amorphous SiO₂/largely crystalline HfO₂ with an oxide layer of 50% Be and 50% Ho, at 10.9×10¹⁴ cations/cm²", "family": "thinner and thicker dipole layers between amorphous silica and largely crystalline hafnia", "design": {"dopant": "Ho", "codopant": "Be", "share": 50, "cations": 12}, "added_cations_1e14_per_cm2": {"Be": 5.44, "Ho": 5.44}, "method": "Learned potentials made this structure. NEP89 quenched the two films, and PET-MAD relaxed them, and then, with every mass set to 25 u, melted the middle of the stack at 5000 K, held it at 3200 K for 4.5 ps, cooled it to 1400 K in 9 ps and then to 100 K, and relaxed it. r²SCAN in our DFT code at 500 eV (PAW, Γ point, dipole correction) then relaxed it for up to 12 steps, towards 0.12 eV/Å. Atoms tagged 0 stayed where the potentials put them, and those tagged 2 moved as one body. The undoped stacks' and crystalline oxides' values were calculated beforehand in our DFT code, with the same PAW files. A threshold shift is the vacuum step of a blank, which is the same stack with a layer of HfO₂, less this stack's. The learned potential is poor for open 4f shells, so it melted Y in place of Ho, and only the DFT relaxation tells the two apart. There Ho is trivalent, with its 4f electrons held in the core, so their levels are left out of the gap. The blank's layer has as many cations as this one. What HSE06 adds to the blank is taken from a blank with eight. No cell was tested for whether bonds still join the silica to the hafnia.", "check_against_measurements": "At this dose the method failed its check. With La, Al and Y, mean shifts from the blank were 0.37 V off, where predicting no shift gives 0.29, though the three came out in the measured order. From the stack with no layer, which wasn't the check's zero, they were 0.20 V off. The measured values were interpolated or scaled from other doses, and the other elements and quantities are unchecked at this one. No measured shift was compared for Be. No measured shift was compared for Ho.", "limits": "There is no silicon channel, gate metal or fixed charge, and the layer was put at the interface by hand. The potentials have no explicit long-range electrostatics. PET-MAD's energies favour large dipoles more than r²SCAN's do, so it probably exaggerates differences between layers. The slab's free faces can set its gap. The melt's height is fixed by an assumed volume for each oxide, which the added thickness mostly repeats.", "note": "This is one small glass. Its step scatters from glass to glass by 0.6 to 1.2 V, depending on the layer, so only the mean of many is a prediction. A state's shares are as our DFT code divides it among the atoms, and another division would give other shares.", "caution": "Some of these results are doubtful; see the notes after them.", "zero_of_the_shifts": "The blank only adds HfO₂ to HfO₂, which should shift nothing, yet its vacuum step lies 0.41 ± 0.05 V from that of the stack with no layer, for an unknown cause. So the zero of these shifts is unsure by about that much, and those from the blank were mostly more negative than the measured ones. This layer's mean shift is negative from the blank and positive from the stack with no layer, so the calculation doesn't show which way it moves a threshold.", "threshold_shift_of_all_cells_V": {"mean": -0.375, "standard_error": 0.075, "cells": 128, "mean_from_the_stack_with_no_layer": 0.035}, "r2SCAN": {"vacuum_step_hafnia_less_silica_eV": 0.404, "slab_gap_eV": 3.796, "highest_filled_state_shares": {"Si": 0.0, "O": 0.96, "Hf": 0.04, "Ho": 0.0, "Be": 0.0}, "lowest_empty_state_shares": {"Si": 0.26, "O": 0.68, "Hf": 0.01, "Ho": 0.03, "Be": 0.01}, "threshold_shift_V": -1.928, "largest_force_left_eV_per_angstrom": 0.103, "dopants": {"Be": {"effective_coordination_number": 3.07, "oxygen_bond_angstrom": 1.57, "share_of_its_oxygens_on_Si": 0.12, "share_of_its_oxygens_on_Hf": 0.82}, "Ho": {"effective_coordination_number": 5.2, "oxygen_bond_angstrom": 2.241, "share_of_its_oxygens_on_Si": 0.32, "share_of_its_oxygens_on_Hf": 0.72}}, "Si_O_Si_bridges": 44, "oxygens_on_one_Si": 8, "O_O_bonds": 0}, "structure_from_the_learned_potentials": {"cell_angstrom": [10.5, 10.5, 29.0], "elements": "Si O O O O O O O O O Si Si O Si O O O O O Si O O Si Si Si O O Si O O O O O Si Si Si Si O O O Si O Si O O Si O Si O O O O O O O Si Si O O Si O Si Si O O Si O O O O O Si Hf Hf O Hf Hf O O O Hf O Hf O O O O O O O O O O O Hf Hf O O O O O O O O O O O Hf O O O Hf O Hf Hf O Hf O O Hf O Hf Hf O O Hf O O Hf O O Hf Hf O Hf O O O Hf O Hf O O Hf O Ho O O Ho O O Be O O Ho Be Be Be Ho O Be O O O Be O Ho O Ho O O", "tags": "010010000000111110100001100110100011110101010110101010110010011000011110111212122212222222211122112221121221121212111212122211122111212111121221111111111111111111111111111", "positions_angstrom": [[1.001, 0.464, 6.204], [0.773, 9.451, 10.186], [0.733, 9.462, 5.578], [10.414, 1.648, 5.863], [0.93, 10.373, 12.883], [9.079, 9.995, 8.542], [3.467, 5.588, 7.417], [7.79, 6.24, 5.216], [2.524, 7.428, 5.591], [0.857, 7.606, 7.529], [3.625, 1.691, 6.668], [9.263, 5.832, 5.799], [9.544, 5.081, 11.857], [5.547, 8.451, 10.685], [5.833, 3.819, 10.711], [2.521, 5.642, 11.74], [8.455, 7.264, 10.782], [1.061, 4.887, 7.766], [0.417, 2.464, 16.039], [0.24, 6.236, 8.159], [2.949, 3.075, 7.155], [9.174, 3.035, 7.896], [0.988, 7.881, 5.927], [9.127, 5.85, 10.482], [2.555, 4.128, 11.214], [4.939, 6.402, 5.268], [7.831, 2.153, 5.838], [10.337, 3.721, 12.462], [2.3, 8.215, 11.96], [4.55, 7.909, 7.349], [4.734, 1.55, 10.218], [6.599, 3.22, 7.896], [0.977, 0.293, 7.81], [2.572, 4.368, 8.029], [9.062, 1.464, 11.018], [0.09, 10.472, 9.122], [2.53, 6.852, 12.839], [8.687, 10.48, 11.684], [10.41, 6.859, 5.207], [5.377, 8.368, 12.247], [3.802, 6.824, 6.383], [7.965, 2.239, 10.076], [9.294, 2.764, 6.272], [8.063, 4.845, 9.708], [5.089, 1.95, 6.0], [8.524, 8.683, 11.702], [2.82, 4.114, 9.607], [7.906, 3.385, 8.873], [1.117, 3.461, 11.532], [3.947, 0.714, 7.902], [7.148, 9.149, 10.455], [9.305, 6.053, 7.423], [10.327, 1.292, 10.023], [6.349, 5.993, 7.378], [3.657, 3.184, 11.986], [5.094, 2.587, 11.391], [7.565, 9.588, 8.872], [6.233, 4.165, 5.442], [1.333, 6.823, 13.918], [6.339, 5.727, 5.772], [6.504, 0.295, 8.646], [4.939, 0.414, 9.127], [1.0, 9.191, 11.82], [2.498, 0.951, 5.756], [7.126, 8.416, 7.853], [6.422, 2.822, 6.309], [9.533, 4.225, 5.547], [0.018, 6.185, 9.737], [5.642, 7.143, 9.698], [5.734, 1.839, 12.676], [4.612, 9.505, 9.883], [5.906, 7.376, 8.084], [4.145, 0.622, 18.533], [7.057, 0.948, 16.943], [9.706, 7.224, 18.632], [8.766, 7.156, 23.365], [5.181, 3.444, 19.596], [1.762, 8.41, 21.78], [1.818, 7.291, 18.431], [1.766, 0.436, 21.975], [3.515, 9.822, 22.264], [5.265, 8.41, 21.782], [5.977, 6.731, 13.914], [0.018, 6.006, 23.788], [3.515, 3.199, 23.735], [8.765, 5.684, 21.978], [0.015, 8.446, 23.737], [5.264, 3.16, 21.779], [7.011, 3.198, 23.734], [7.015, 8.449, 23.74], [3.516, 0.759, 23.789], [7.394, 8.18, 17.404], [0.526, 1.834, 19.106], [6.74, 5.811, 12.37], [3.516, 4.571, 22.264], [0.015, 9.821, 22.267], [10.452, 4.622, 20.109], [5.31, 5.101, 14.958], [0.016, 3.198, 23.733], [7.014, 0.759, 23.793], [1.766, 3.161, 21.779], [7.82, 0.208, 15.143], [5.941, 2.262, 15.805], [3.516, 6.008, 23.791], [4.733, 7.207, 18.381], [8.764, 8.41, 21.782], [5.267, 0.435, 21.975], [8.616, 8.911, 19.385], [2.934, 5.995, 16.233], [5.264, 5.685, 21.975], [1.858, 4.227, 17.862], [7.015, 9.821, 22.269], [3.955, 9.665, 19.912], [1.767, 7.156, 23.362], [5.547, 8.325, 19.74], [8.363, 2.425, 17.16], [10.11, 1.358, 17.482], [8.764, 0.434, 21.979], [5.597, 8.45, 15.218], [5.266, 1.906, 23.362], [6.976, 4.402, 20.135], [8.765, 1.907, 23.364], [5.265, 7.156, 23.365], [7.014, 6.01, 23.789], [5.838, 1.813, 18.579], [1.224, 4.199, 15.872], [6.938, 9.762, 20.134], [0.016, 0.759, 23.789], [1.766, 1.908, 23.362], [3.458, 4.701, 20.066], [0.018, 9.185, 19.955], [1.63, 3.328, 19.643], [7.014, 4.572, 22.264], [0.579, 10.315, 16.361], [0.016, 4.572, 22.263], [2.881, 3.96, 14.766], [8.143, 5.241, 17.751], [8.66, 10.456, 18.004], [8.593, 5.536, 19.653], [1.768, 5.686, 21.972], [8.737, 6.891, 16.739], [3.511, 8.45, 23.734], [8.764, 3.16, 21.78], [3.314, 5.853, 18.228], [7.808, 8.471, 13.139], [4.276, 2.284, 14.471], [2.993, 0.98, 17.005], [0.041, 4.238, 13.943], [6.346, 10.238, 13.558], [5.567, 9.95, 17.457], [2.868, 9.141, 15.82], [3.728, 5.353, 14.977], [9.781, 8.111, 15.357], [3.45, 2.196, 19.609], [6.659, 4.222, 16.464], [2.151, 10.422, 16.334], [6.107, 8.678, 16.717], [0.639, 7.917, 19.227], [1.438, 7.619, 16.183], [10.108, 8.323, 12.22], [4.23, 9.368, 15.212], [4.457, 0.147, 14.415], [7.375, 7.18, 19.894], [4.999, 4.481, 17.899], [6.526, 4.994, 11.191], [3.87, 6.615, 13.718], [9.683, 6.402, 13.853], [10.451, 5.786, 16.067], [9.88, 10.091, 14.495], [7.702, 6.172, 15.116], [9.379, 2.418, 12.295]]}, "structure_after_r2SCAN": {"cell_angstrom": [10.5, 10.5, 29.0], "elements": "Si O O O O O O O O O Si Si O Si O O O O O Si O O Si Si Si O O Si O O O O O Si Si Si Si O O O Si O Si O O Si O Si O O O O O O O Si Si O O Si O Si Si O O Si O O O O O Si Hf Hf O Hf Hf O O O Hf O Hf O O O O O O O O O O O Hf Hf O O O O O O O O O O O Hf O O O Hf O Hf Hf O Hf O O Hf O Hf Hf O O Hf O O Hf O O Hf Hf O Hf O O O Hf O Hf O O Hf O Ho O O Ho O O Be O O Ho Be Be Be Ho O Be O O O Be O Ho O Ho O O", "tags": "010010000000111110100001100110100011110101010110101010110010011000011110111212122212222222211122112221121221121212111212122211122111212111121221111111111111111111111111111", "positions_angstrom": [[1.001, 0.464, 6.204], [0.772, 9.479, 10.113], [0.733, 9.462, 5.578], [10.414, 1.648, 5.863], [0.906, 10.477, 12.742], [9.079, 9.995, 8.542], [3.467, 5.588, 7.417], [7.79, 6.24, 5.216], [2.524, 7.428, 5.591], [0.857, 7.606, 7.529], [3.625, 1.691, 6.668], [9.263, 5.832, 5.799], [9.418, 5.134, 11.805], [5.524, 8.5, 10.654], [5.732, 3.932, 10.59], [2.541, 5.73, 11.595], [8.467, 7.346, 10.658], [1.061, 4.887, 7.766], [0.53, 2.886, 15.93], [0.24, 6.236, 8.159], [2.949, 3.075, 7.155], [9.174, 3.035, 7.896], [0.988, 7.881, 5.927], [9.069, 5.887, 10.413], [2.534, 4.183, 11.178], [4.939, 6.402, 5.268], [7.831, 2.153, 5.838], [10.285, 3.835, 12.407], [2.313, 8.312, 11.826], [4.55, 7.909, 7.349], [4.755, 1.568, 10.222], [6.599, 3.22, 7.896], [0.977, 0.293, 7.81], [2.572, 4.368, 8.029], [9.065, 1.514, 11.017], [0.071, 10.51, 9.106], [2.556, 6.946, 12.691], [8.66, 10.536, 11.65], [10.41, 6.859, 5.207], [5.331, 8.557, 12.202], [3.802, 6.824, 6.383], [7.95, 2.288, 10.102], [9.294, 2.764, 6.272], [8.086, 4.878, 9.577], [5.089, 1.95, 6.0], [8.506, 8.726, 11.644], [2.826, 4.093, 9.582], [7.906, 3.385, 8.873], [1.066, 3.579, 11.474], [3.947, 0.714, 7.902], [7.122, 9.187, 10.438], [9.305, 6.053, 7.423], [10.308, 1.336, 9.993], [6.349, 5.993, 7.378], [3.622, 3.23, 11.938], [5.081, 2.682, 11.347], [7.565, 9.588, 8.872], [6.233, 4.165, 5.442], [1.374, 6.918, 13.777], [6.339, 5.727, 5.772], [6.504, 0.295, 8.646], [4.944, 0.44, 9.126], [0.993, 9.253, 11.736], [2.498, 0.951, 5.756], [7.126, 8.416, 7.853], [6.422, 2.822, 6.309], [9.533, 4.225, 5.547], [0.01, 6.19, 9.732], [5.632, 7.152, 9.701], [5.81, 2.03, 12.616], [4.594, 9.503, 9.801], [5.906, 7.376, 8.084], [4.14, 1.126, 18.184], [7.104, 1.173, 16.731], [9.796, 7.675, 18.312], [8.825, 7.719, 23.027], [5.246, 3.886, 19.308], [1.822, 8.973, 21.443], [1.954, 7.727, 18.177], [1.825, 0.998, 21.638], [3.574, 10.385, 21.926], [5.324, 8.973, 21.445], [6.032, 7.001, 13.769], [0.078, 6.569, 23.451], [3.574, 3.762, 23.398], [8.825, 6.246, 21.641], [0.074, 9.009, 23.4], [5.323, 3.722, 21.441], [7.07, 3.761, 23.397], [7.074, 9.011, 23.402], [3.576, 1.322, 23.451], [7.385, 8.582, 17.105], [0.584, 2.315, 18.868], [6.627, 6.028, 12.17], [3.575, 5.134, 21.926], [0.074, 10.384, 21.929], [10.52, 5.142, 19.777], [5.394, 5.392, 14.831], [0.075, 3.761, 23.396], [7.074, 1.322, 23.456], [1.825, 3.724, 21.442], [7.821, 0.467, 14.913], [5.97, 2.503, 15.629], [3.575, 6.571, 23.454], [4.913, 7.8, 17.832], [8.824, 8.973, 21.445], [5.326, 0.998, 21.637], [8.712, 9.316, 19.158], [3.006, 6.385, 15.952], [5.323, 6.248, 21.638], [2.002, 4.734, 17.598], [7.074, 10.384, 21.931], [3.967, 10.203, 19.598], [1.826, 7.718, 23.025], [5.598, 8.942, 19.363], [8.373, 2.731, 16.876], [10.149, 1.773, 17.278], [8.824, 0.997, 21.642], [5.517, 8.683, 15.073], [5.325, 2.469, 23.025], [7.017, 4.881, 19.815], [8.824, 2.469, 23.026], [5.324, 7.719, 23.027], [7.073, 6.572, 23.451], [5.864, 2.219, 18.318], [1.316, 4.606, 15.653], [7.014, 10.273, 19.796], [0.075, 1.322, 23.452], [1.826, 2.471, 23.025], [3.569, 5.224, 19.74], [0.128, 9.65, 19.616], [1.667, 3.844, 19.344], [7.073, 5.135, 21.926], [0.623, 10.756, 16.111], [0.076, 5.134, 21.926], [2.968, 4.249, 14.567], [8.186, 5.63, 17.482], [8.75, 10.808, 17.732], [8.634, 5.99, 19.358], [1.827, 6.249, 21.635], [8.718, 7.305, 16.495], [3.57, 9.012, 23.397], [8.824, 3.723, 21.443], [3.502, 6.313, 17.897], [7.752, 8.518, 13.046], [4.212, 2.415, 14.5], [3.161, 1.402, 16.447], [0.029, 4.432, 13.844], [6.351, 10.447, 13.399], [5.56, 10.276, 17.357], [2.816, 9.454, 15.551], [3.825, 5.613, 14.759], [9.848, 8.435, 15.117], [3.466, 2.697, 19.233], [6.787, 4.48, 16.217], [2.186, 10.793, 15.98], [5.847, 8.761, 16.687], [0.759, 8.368, 18.946], [1.432, 7.924, 15.995], [10.097, 8.388, 12.122], [4.184, 9.562, 14.918], [4.43, 0.316, 14.105], [7.425, 7.658, 19.592], [5.123, 4.934, 17.612], [6.239, 5.201, 11.072], [3.927, 6.77, 13.5], [9.722, 6.589, 13.727], [10.47, 6.129, 15.861], [9.885, 10.406, 14.354], [7.782, 6.415, 14.892], [9.412, 2.46, 12.297]]}, "notes_on_the_results": {"known_limit": "Where our DFT code holds a lanthanide's 4f shell in the core, it uses pslibrary's PAW files with an added f projector. That projector was set by agreement with VASP, so a repeat in VASP isn't wholly independent. "}, "run_times": ["melt and quench of 2 cells with the learned potential PET-MAD, 64 runs (171 atoms): 2,297 to 5,352 s each on 4 vCPUs (AMD EPYC, Intel Xeon).", "r²SCAN relaxation in our DFT code, 128 runs (171 atoms): 134 to 730 s each on 16 vCPUs (AMD EPYC, Intel Xeon).", "HSE06 single point in our DFT code, 4 runs (171 atoms): 404 to 484 s each on 16 vCPUs (AMD EPYC)."]}